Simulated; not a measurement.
{"formula": "Ca6AsP2N", "space_group": "P2_1/c", "property": "Bader charges", "method": {"name": "r²SCAN, with Bader's analysis of the density", "program": "our DFT code", "known_error": "In our tests on over 100 crystals, our DFT code's and VASP's mean charges of an element differed by 0.01 e in the median, and by about 0.3 e at most, in perchlorates, where our DFT code's match a calculation with all the electrons."}, "notes": ["A Bader charge is not an oxidation state: in a salt it's usually smaller, and in an alloy it also counts how the atoms share the space.", "Our own script averages the atoms' charges, and gives any maximum of the density on a bond between two like atoms of a non-metal or metalloid to those atoms.", "The remaining notes are on the crystal's structure and ground state.", "The gap in r²SCAN is typically 20 to 30% too narrow, by our tests."], "values": {"mean_charges_e": {"Ca": 1.4, "As": -2.06, "P": -2.13, "N": -2.1}, "mean_basin_volumes_Å3": {"Ca": 15.3, "As": 42.0, "P": 44.8, "N": 23.4}}, "structure": {"cell": {"a": 6.863, "b": 7.298, "c": 11.998, "beta": 124.81}, "sites": [["Ca", "4e", 0.1522, 0.1737, 0.4415], ["Ca", "4e", 0.2574, 0.7115, 0.4283], ["Ca", "4e", 0.3974, 0.063, 0.27], ["As", "2a", 0, 0, 0], ["P", "4e", 0.2251, 0.0701, 0.7463], ["N", "2d", 0.5, 0, 0.5]], "relaxed_in": "r²SCAN", "starting_structure": "a calculated one from the Alexandria database"}, "ground_state": {"method": "r²SCAN", "program": "our DFT code", "energy_above_hull_meV_per_atom": 94, "magnetic_order": "none"}, "run_times": {"this_property": ["Our DFT code, r²SCAN single point with Bader charges (20 atoms, 90 k-points): 14 s on 16 vCPUs (AMD EPYC)."]}}